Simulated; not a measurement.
{"series": "surface segregation, as the dopant changes (its sublattice: anion sites; crystal: GaN; face: (11-20); cover: none)", "what_changes": "the dopant", "about": "These values are gathered from the members' own records, and the series may have further members that aren't given here. A pair of members is compared in the methods that have both. The methods disagree on it if two put it in opposite orders, each by more than any stated margin, and it's otherwise too close to tell if one is within that margin. Signs are counted likewise. A percentage is null where the mean size is within the margin. Agreement between methods doesn't show that they're right.", "quantities": [{"quantity": "the segregation energy from a deep layer to the lowest site in the outermost layer of the atoms that it replaces, with any cover left in place, in eV", "methods_and_checks": ["Plane-wave PAW DFT on slabs in the DFT code, with no zero-point terms. The structures were relaxed with r²SCAN+rVV10, and any other method is a single point on those. This sort of step missed our check against measurements. Against 6 measured segregation enthalpies on Si(001) and Ge(001), r²SCAN+rVV10 was off by 0.29 eV on average (53% of their mean size), and too low in 4. On the same structures the error was 0.30 eV (53%) in HSE06-D3(BJ), 0.26 eV (47%) in rev-vdW-DF2, 0.28 eV (51%) in RPBE. Of 9 differences over 0.3 eV between those cases, r²SCAN+rVV10 had the right sign in 8, and was off by 0.39 eV (72%) on average. The references are all one laboratory's, from growth that may not have reached equilibrium, and no compound was checked. RPBE has no dispersion term, so can put a state that dispersion binds, as it does a large adsorbed molecule, far too high. The methods' agreement is therefore also counted without it. "], "members": [{"member": "As", "r²SCAN+rVV10": -3.5, "HSE06-D3(BJ)": -3.33, "rev-vdW-DF2": -3.5, "RPBE": -3.57, "ωB97M-V": -3.53}, {"member": "C", "r²SCAN+rVV10": -0.88, "HSE06-D3(BJ)": -1.0, "rev-vdW-DF2": -0.71, "RPBE": -0.78}, {"member": "O", "note": "Its own record lists a doubt. On a finer k-mesh, r²SCAN+rVV10 gives -1.27 eV. The program warned of one of its states in HSE06-D3(BJ).", "r²SCAN+rVV10": -1.41, "HSE06-D3(BJ)": -1.62, "rev-vdW-DF2": -1.09, "RPBE": -1.05}, {"member": "P", "r²SCAN+rVV10": -2.58, "HSE06-D3(BJ)": -2.44, "rev-vdW-DF2": -2.53, "RPBE": -2.56, "ωB97M-V": -2.67}, {"member": "S", "note": "Its own record lists a doubt. On a finer k-mesh, r²SCAN+rVV10 gives -2.48 eV. The program warned of one of its states in HSE06-D3(BJ).", "r²SCAN+rVV10": -2.62, "HSE06-D3(BJ)": -2.67, "rev-vdW-DF2": -2.32, "RPBE": -2.37}, {"member": "Sb", "r²SCAN+rVV10": -6.03, "HSE06-D3(BJ)": -5.72, "rev-vdW-DF2": -5.89, "RPBE": -6.01, "ωB97M-V": -5.96}], "agreement": {"margin": 0.03, "all methods but RPBE": {"on_each_member's_sign": {"agree": 6, "disagree": 0}, "on_each_pair's_order": {"agree": 14, "disagree": 1}}, "all methods": {"on_each_member's_sign": {"agree": 6, "disagree": 0}, "on_each_pair's_order": {"agree": 14, "disagree": 1}}, "HSE06-D3(BJ) against r²SCAN+rVV10": {"on_each_member's_sign": {"agree": 6, "disagree": 0}, "on_each_pair's_order": {"agree": 15, "disagree": 0}, "mean_difference": 0.04, "mean_absolute_difference_as_percent_of_the_mean_size": 5.9, "mean_absolute_difference_in_changes_between_members_as_percent_of_their_mean_size": 11.4}, "rev-vdW-DF2 against r²SCAN+rVV10": {"on_each_member's_sign": {"agree": 6, "disagree": 0}, "on_each_pair's_order": {"agree": 14, "disagree": 1}, "mean_difference": 0.163, "mean_absolute_difference_as_percent_of_the_mean_size": 5.8, "mean_absolute_difference_in_changes_between_members_as_percent_of_their_mean_size": 7.4}, "ωB97M-V against r²SCAN+rVV10": {"on_each_member's_sign": {"agree": 3, "disagree": 0}, "on_each_pair's_order": {"agree": 3, "disagree": 0}, "mean_difference": -0.0167, "mean_absolute_difference_as_percent_of_the_mean_size": 1.6, "mean_absolute_difference_in_changes_between_members_as_percent_of_their_mean_size": 4.6}, "RPBE against r²SCAN+rVV10": {"on_each_member's_sign": {"agree": 6, "disagree": 0}, "on_each_pair's_order": {"agree": 14, "disagree": 1}, "mean_difference": 0.113, "mean_absolute_difference_as_percent_of_the_mean_size": 4.8, "mean_absolute_difference_in_changes_between_members_as_percent_of_their_mean_size": 9.1}}}, {"quantity": "the segregation energy from a deep layer to the lowest site in the second outermost layer of the atoms that it replaces, with any cover left in place, in eV", "methods_and_checks": ["Plane-wave PAW DFT on slabs in the DFT code, with no zero-point terms. The structures were relaxed with r²SCAN+rVV10, and any other method is a single point on those. This sort of step missed our check against measurements. Against 6 measured segregation enthalpies on Si(001) and Ge(001), r²SCAN+rVV10 was off by 0.29 eV on average (53% of their mean size), and too low in 4. On the same structures the error was 0.30 eV (53%) in HSE06-D3(BJ), 0.26 eV (47%) in rev-vdW-DF2, 0.28 eV (51%) in RPBE. Of 9 differences over 0.3 eV between those cases, r²SCAN+rVV10 had the right sign in 8, and was off by 0.39 eV (72%) on average. The references are all one laboratory's, from growth that may not have reached equilibrium, and no compound was checked. RPBE has no dispersion term, so can put a state that dispersion binds, as it does a large adsorbed molecule, far too high. The methods' agreement is therefore also counted without it. "], "members": [{"member": "As", "r²SCAN+rVV10": -0.6, "HSE06-D3(BJ)": -0.52, "rev-vdW-DF2": -0.6, "RPBE": -0.6, "ωB97M-V": -0.53}, {"member": "C", "r²SCAN+rVV10": -0.26, "HSE06-D3(BJ)": -0.26, "rev-vdW-DF2": -0.29, "RPBE": -0.36}, {"member": "O", "note": "Its own record lists a doubt. On a finer k-mesh, r²SCAN+rVV10 gives -0.66 eV. The program warned of one of its states in HSE06-D3(BJ).", "r²SCAN+rVV10": -0.8, "HSE06-D3(BJ)": -0.97, "rev-vdW-DF2": -0.56, "RPBE": -0.6}, {"member": "P", "r²SCAN+rVV10": -0.41, "HSE06-D3(BJ)": -0.35, "rev-vdW-DF2": -0.39, "RPBE": -0.39, "ωB97M-V": -0.37}, {"member": "S", "note": "Its own record lists a doubt. On a finer k-mesh, r²SCAN+rVV10 gives -0.99 eV. The program warned of one of its states in HSE06-D3(BJ).", "r²SCAN+rVV10": -1.13, "HSE06-D3(BJ)": -1.24, "rev-vdW-DF2": -0.88, "RPBE": -0.94}, {"member": "Sb", "r²SCAN+rVV10": -1.3, "HSE06-D3(BJ)": -1.14, "rev-vdW-DF2": -1.3, "RPBE": -1.31, "ωB97M-V": -1.14}], "agreement": {"margin": 0.03, "all methods but RPBE": {"on_each_member's_sign": {"agree": 6, "disagree": 0}, "on_each_pair's_order": {"agree": 13, "disagree": 2}}, "all methods": {"on_each_member's_sign": {"agree": 6, "disagree": 0}, "on_each_pair's_order": {"agree": 12, "disagree": 2, "too_close_to_tell": 1}}, "HSE06-D3(BJ) against r²SCAN+rVV10": {"on_each_member's_sign": {"agree": 6, "disagree": 0}, "on_each_pair's_order": {"agree": 14, "disagree": 1}, "mean_difference": 0.00333, "mean_absolute_difference_as_percent_of_the_mean_size": 12.9, "mean_absolute_difference_in_changes_between_members_as_percent_of_their_mean_size": 30.2}, "rev-vdW-DF2 against r²SCAN+rVV10": {"on_each_member's_sign": {"agree": 6, "disagree": 0}, "on_each_pair's_order": {"agree": 14, "disagree": 1}, "mean_difference": 0.08, "mean_absolute_difference_as_percent_of_the_mean_size": 12.0, "mean_absolute_difference_in_changes_between_members_as_percent_of_their_mean_size": 28.3}, "ωB97M-V against r²SCAN+rVV10": {"on_each_member's_sign": {"agree": 3, "disagree": 0}, "on_each_pair's_order": {"agree": 3, "disagree": 0}, "mean_difference": 0.09, "mean_absolute_difference_as_percent_of_the_mean_size": 11.7, "mean_absolute_difference_in_changes_between_members_as_percent_of_their_mean_size": 13.5}, "RPBE against r²SCAN+rVV10": {"on_each_member's_sign": {"agree": 6, "disagree": 0}, "on_each_pair's_order": {"agree": 13, "disagree": 0, "too_close_to_tell": 2}, "mean_difference": 0.05, "mean_absolute_difference_as_percent_of_the_mean_size": 11.6, "mean_absolute_difference_in_changes_between_members_as_percent_of_their_mean_size": 28.0}}}]}